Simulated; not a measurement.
{"formula": "Tl2Ni3PtS6", "space_group": "P-3m1", "property": "orbital make-up of the electronic states", "method": {"name": "r²SCAN, with Löwdin's projections of the states", "program": "our DFT code", "known_error": "In our tests on 61 crystals, our DFT code and VASP agreed within 0.05 eV on a centre and 1 point on a share nine times in ten, but another choice of orbitals often changes a share by 10 to 60% of itself, and typically moves a centre by 0.1 eV, or by 0.3 for an early metal's d and 0.7 for a metal's p."}, "notes": ["Our DFT code projects the states on free atoms' orbitals, made orthogonal by Löwdin's method, and our own script averages over energy, so counts and shares are approximate.", "A shell's centre is the mean energy of the middle 80% of its filled states, over all its element's atoms, and its marks are the means around their 10% and 90% points. Its count includes its share of the bonds, so a formally empty shell has one too.", "Energies are from the valence-band top, and states are counted down to −12 eV, or −17 for Tl 6s, Tl 6p and S 3p. A shell may have gaps between its marks, so its centre is a mean and needn't be a level. Weight in a distant band can pull a mark far out, and the centre too.", "The shares of the highest filled and the lowest empty state are means over any states that are degenerate with them. Those within 0.3 eV can differ, since a flatter band nearby can outweigh that state.", "The rest of the states lies in shells that aren't named, such as most elements' outer s, or in no orbital, as between the atoms. Most metals' empty p shells aren't projected on, so their neighbours' counts and shares take in part of that weight.", "These states are calculated without spin–orbit coupling, which would split Pt 5d and Tl 6p."], "caution": "The crystal's structure or ground state is in some doubt; see the notes after the results.", "structure": {"cell": {"a": 6.861, "c": 6.024}, "sites": [["Tl", "2d", "1/3", "2/3", 0.369], ["Ni", "3e", 0.5, 0, 0], ["Pt", "1a", 0, 0, 0], ["S", "6i", 0.1775, 0.8225, 0.8168]], "relaxed_in": "r²SCAN", "starting_structure": "a calculated one from the Open Quantum Materials Database"}, "values": {"filled_shells": {"Tl 6s": {"electrons_per_atom": 1.9, "centre_eV": -4.99, "lower_mark_eV": -6.8, "upper_mark_eV": -1.2}, "Tl 6p": {"electrons_per_atom": 1.0, "centre_eV": null, "lower_mark_eV": null, "upper_mark_eV": -0.8}, "Ni 3d": {"electrons_per_atom": 8.7, "centre_eV": -1.68, "lower_mark_eV": -4.0, "upper_mark_eV": -0.6}, "Pt 5d": {"electrons_per_atom": 8.2, "centre_eV": -3.9, "lower_mark_eV": -6.1, "upper_mark_eV": -1.6}, "S 3p": {"electrons_per_atom": 4.5, "centre_eV": -3.52, "lower_mark_eV": -6.2, "upper_mark_eV": -0.8}}, "shares_within_0.3_eV_of_the_valence_band_top_percent": {"Ni 3d": 46, "S 3p": 37, "Tl 6s": 11, "Pt 5d": 2, "Tl 6p": 2, "the rest": 3}, "shares_within_0.3_eV_of_the_conduction_band_bottom_percent": {"Ni 3d": 48, "S 3p": 26, "Tl 6p": 15, "Pt 5d": 1, "the rest": 10}, "shares_of_the_highest_filled_state_percent": {"S 3p": 47, "Ni 3d": 43, "Tl 6s": 9, "the rest": 2}, "shares_of_the_lowest_empty_state_percent": {"Ni 3d": 51, "S 3p": 22, "Tl 6p": 16, "the rest": 11}}, "ground_state": {"method": "r²SCAN", "program": "our DFT code", "energy_above_hull_meV_per_atom": 7, "magnetic_order": "none"}, "notes_on_the_results": {"notes": ["Part of Tl 6p lies far down, among the s bands, which pull its lower mark down to −13.6 eV, and can pull its centre too, which comes out at −4.09 eV, so neither is given as a value.", "The remaining notes are on the crystal's structure and ground state.", "Without spin–orbit coupling, a narrow gap in r²SCAN of a compound of Sb, Te, Hg or Tl can be too wide as well as too narrow."]}, "run_times": {"this_property": ["Our DFT code, r²SCAN single point with density of states (12 atoms, 5×5×5 k-mesh, 900-point k-mesh for the density of states): 14 s on 16 vCPUs (Intel Xeon)."]}}